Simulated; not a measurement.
{"formula": "BaGe4O9", "space_group": "P321", "property": "thermal expansion", "method": {"name": "the quasi-harmonic approximation to first order (Grüneisen's relation), by finite displacements in r²SCAN", "program": "The DFT code for the forces and stresses, with our own scripts for the phonons and their sums", "known_error": "In our test of r²SCAN on 31 insulators without moments, mostly simple and all bonded in three dimensions, the mean coefficient near 300 K was typically 9% from the measured one, and nine in ten were within 20%, while the seven whose axes were compared, all uniaxial, were typically 1 × 10⁻⁶/K off along an axis and 4 at worst, which a crystal that expands more may exceed."}, "notes": ["The phonons are frozen waves at 2 special wavevectors, in supercells of up to 84 atoms, with the crystal pulled and pushed by up to 0.8%.", "The modes and the stiffness are kept as at 0 K, so above 300 K a real crystal's coefficient usually rises further than these do.", "The full quasi-harmonic approximation, which lets the crystal soften as it swells, tends to overshoot in insulators. Here it takes each frequency as a straight line in the strain, which raised its value by 1 to 8% in our test on seven cubic crystals.", "Left out are defects, melting and other changes of phase, and any anharmonicity beyond the modes' shift with strain.", "A mean coefficient is over the directions, and at one temperature unless a range is named. The bulk moduli are Reuss's bound. Those at 0 and 300 K are the static lattice's at those temperatures' volumes, so they have only the softening that comes from swelling. The modes are grouped by frequency, and their Grüneisen parameters are weighted by heat capacity. Those, the thermal pressures and any compliances are at the volume of 0 K with zero-point motion, and the mean coefficient is the thermal pressure over three times the modulus there.", "The remaining notes are on the crystal's structure and ground state.", "The gap in r²SCAN is typically 20 to 30% too narrow, by our tests."], "structure": {"cell": {"a": 11.65, "c": 4.755}, "sites": [["Ba", "3e", 0.332, 0, 0], ["Ge", "1a", 0, 0, 0], ["Ge", "2d", "1/3", "2/3", 0.101], ["Ge", "3f", 0.821, 0, 0.5], ["Ge", "6g", 0.1498, 0.6625, 0.5916], ["O", "3f", 0.5179, 0, 0.5], ["O", "6g", 0.0636, 0.1518, 0.2352], ["O", "6g", 0.1115, 0.7868, 0.6916], ["O", "6g", 0.182, 0.5884, 0.8752], ["O", "6g", 0.2502, 0.5137, 0.3256]], "relaxed_in": "r²SCAN", "starting_structure": "a calculated one from the Materials Project"}, "values": {"mean_linear_expansion_at_300_K_1e-6_per_K": 5.2, "expansion_by_axis_at_300_K_1e-6_per_K": {"a": 5.3, "b": 5.3, "c": 5.0}, "thermal_pressure_by_axis_at_300_K_MPa_per_K": {"a": 1.5, "b": 1.5, "c": 1.6}, "compliances_at_0_K_per_TPa": {"S11 + S12": 5.67, "S13": -1.99, "S33": 6.92}, "mean_linear_expansion_by_temperature_1e-6_per_K": {"100 K": 2.6, "200 K": 4.1, "300 K": 5.2, "400 K": 5.9, "500 K": 6.3, "700 K": 6.7, "1000 K": 7.0, "1300 K": 7.1}, "mean_linear_expansion_from_300_to_1000_K_1e-6_per_K": 6.5, "fully_quasi_harmonic_expansion_at_300_K_1e-6_per_K": 5.3, "mean_gruneisen_parameter_at_300_K": 0.68, "mean_frequency_by_third_of_the_modes_cm-1": {"lowest": 138, "middle": 361, "highest": 712}, "gruneisen_parameter_by_third_of_the_modes": {"lowest": 0.8, "middle": 0.5, "highest": 0.8}, "part_of_mean_expansion_by_third_of_the_modes_1e-6_per_K": {"lowest": 2.7, "middle": 1.4, "highest": 1.2}, "thermal_pressure_at_300_K_MPa_per_K": 1.5, "zero_point_swelling_percent_of_volume": 0.62, "volume_at_300_K_Å3_per_atom": 13.43, "density_at_300_K_g_per_cm3": 5.05, "static_bulk_modulus_GPa": 99, "bulk_modulus_at_0_K_GPa": 97, "bulk_modulus_at_300_K_GPa": 96, "heat_capacity_at_constant_pressure_at_300_K_J_per_K_mol_atoms": 18.0, "specific_heat_at_300_K_J_per_g_K": 0.441}, "measured": ["Measured on BaGe4O9 (hexagonal): density 5.09 g/cm³.", "Measured on BaGe4O9 (P3): volume 13.17 Å³/atom (diffraction)."], "ground_state": {"method": "r²SCAN", "program": "dft", "energy_above_hull_meV_per_atom": 0, "magnetic_order": "none"}, "notes_on_the_results": {"notes": ["As a check, a set that samples the zone more coarsely (one special wavevector, in a supercell of 84 atoms) gives a mean coefficient of 5.1 × 10⁻⁶/K and a mean Grüneisen parameter of 0.67. Along an axis the two sets' coefficients differ by up to 0.4 × 10⁻⁶/K. Both sets were chosen by the learned potentials PET-OMAD and PET-MAD, which give 6.7 and 5.7 × 10⁻⁶/K for the mean coefficient, on structures that the potentials relaxed and DFT didn't.", "In the coarser set of wavevectors, the Grüneisen parameters of the groups of modes differ by up to 0.04, and their mean frequencies by up to 4%.", "Modes with a negative Grüneisen parameter cancel 1% of what the rest adds to the mean coefficient. In the coarser set that share is 5%.", "In DFT the crystal passes our test of stability at the wavevectors that give these numbers, near the volume that zero-point motion gives it. It is stable throughout the zone in the learned potentials PET-OMAD, PET-MAD and PET-OMat, on structures that the potentials relaxed and DFT didn't.", "A separate calculation of its harmonic spectrum, by frozen waves, found no imaginary mode at its own wavevectors."]}, "run_times": {"this_property": ["The learned potential PET-OMAD, relaxation, and quasi-harmonic phonons in supercells (42-atom unit cell): 5.1 min on 16 vCPUs (AMD EPYC).", "The learned potential PET-MAD, relaxation, and quasi-harmonic phonons in supercells (42-atom unit cell): 8.2 min on 16 vCPUs (AMD EPYC).", "The learned potential PET-OMat, relaxation, and quasi-harmonic phonons in supercells (42-atom unit cell): 5.1 min on 16 vCPUs (AMD EPYC).", "r²SCAN single point, 647 runs: from 13 s (42 atoms, 45 k-points) to 2.1 min (84 atoms, 8 k-points) on 16 vCPUs, summing to 9.3 h.", "r²SCAN single point (42 atoms, 45 k-points): 2.0 min on 4 vCPUs (Intel Xeon).", "Together these used 153 vCPU-hours."]}}